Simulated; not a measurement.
{"film": "TiSi", "face": "TiSi(210)", "precursor": "TiCl4", "co_reactants": ["SiCl4", "H2"], "about": "A calculated cycle of thermal atomic layer deposition (ALD), in growth on one face of the film itself, so it says nothing of nucleation on another material. Its values are calculated, and use a measurement only where they say so. The precursor and the process may never have been tried, and volatility wasn't calculated. * marks an adsorbed species, (g) a gas and (s) a solid. Formulas show which atoms are joined, and no multiple bonds.", "caveat": "In rev-vdW-DF2's tests of this slab with Cl, CO and an adatom, a finer k-mesh than the energies' moved an energy of adsorption by up to 0.005 eV (0.3%), a wider cell (where the site was the same) by 0.006 eV (0.4%), and more held layers by 0.03 eV (1.6%), where the percentages are of those energies' mean size.", "series": ["Thermal ALD on TiSi(210) with SiCl4 and then H2, in which the metal's precursor changes", "Thermal ALD on TiSi(210) from TiCl4, in which the co-reactant changes", "Thermal ALD from TiCl4 and SiCl4 and then H2, in which the film or its face changes"], "conditions": "TiCl4 at 10 Pa for 2 s, then SiCl4 at 100 Pa for 10 s, then H2 at 100 Pa for 10 s, each followed by 5 s in vacuum.", "method": {"slab": "The slab was cut from the crystal at rev-vdW-DF2's lattice (a = 6.520, b = 3.632, c = 4.994 Å), and is 8.2 Å thick, with its lowest 56% of atoms held and Si outermost. In rev-vdW-DF2 it had the lowest surface energy of 38 endings of 9 low-index faces that aren't polar, each in its smallest cell, at chemical potentials midway between those of the film's equilibria with its two neighbouring solids.", "dft": "Plane-wave PAW DFT in our DFT code. Each adsorbed fragment and each step was calculated alone on a slab about 11 to 14 Å wide. Learned potentials proposed poses and paths, and rev-vdW-DF2 gave the structures and the adsorbates' harmonic vibrations. r²SCAN+rVV10, optB88-vdW and RPBE are single points on those. optB88-vdW is close kin to rev-vdW-DF2, so their agreement shows little. RPBE has no dispersion, and can leave a molecule unbound on those structures, which acts as a false barrier to its landing, so its kinetics means little for bulky precursors.", "network": "The steps were listed by rule: the loss of each ligand, the scissions of small fragments, chosen transfers of H and of ligands, and the ways to volatile products. A step outside that list may be faster. A metal complex or silane that any of our cycles doses is taken only in the pose in which it lands, even where a step makes it on the face. Some have a form that is lower by 0.2 to about 2 eV, so such a step can be far too slow.", "rates": "Harmonic transition-state theory, on the adsorbates' own modes less a saddle's lowest, with those under 50 cm⁻¹ raised to that, and ideal gases with their full entropy. There's no tunnelling, and equivalent paths count once. Diffusion and a molecule's landing in its adsorbed state are assumed to have no barrier. An atom joins or leaves a solid, with no barrier, as a bare adatom. On a flat face a lone one usually lies well above the solid, so the last ligand may leave more easily at a real step or island. A metal atom can also do so with one of the face's O, as at a kink, and in a further run with one halogen. Either can give etching, which may or may not be real. Where DFT's layers of a compound film's own elements, or of Al or Zn, gather into islands, atoms also pass straight between those and the solids, which can speed etching as well as growth, though a step's values are a lone adatom's. Other atoms first have to leave theirs.", "simulation": "Our own mean-field rate equations, with 15 sites a nm² and nothing fitted to measurements, ran from the clean face for up to 100 cycles. Residues can go on building up for thousands, so even a growth that isn't marked as still changing may later fall, or stop. By-products never return, one with a metal, Si or B but no C or H leaves no faster than its vapour pressure in that functional allows (where it isn't also a reactant, and the calculated solids and 100 Pa of O2 can make it up; RPBE's is often many powers of ten above the others', and can give false etching), and the face keeps its structure. In a cycle, residues stay on top and block the face, and a solid that their chemical potentials favour is only noted. The precursor was also run by itself, on the steps that all its cycles on this face share, and once more with its metal's carbides, nitrides, oxides and phosphides free to grow and one atomic layer of the film within reach. Any carbon of its own can also become graphite, with no barrier, in a third such run, and in no other. In those three its own O, and its N except on a nitride, are crowded as its other fragments are. No other solid has a surface of its own, so the model can miss the growth of an oxide that ends a real window. The cycles ended sooner only where they repeated exactly, or were very slow to integrate. Any others are marked as still changing if their deposit varied by over 5% plus 0.005 atoms a nm² in the last 30, unless they swing. A swing's mean can depend on the time steps. The metal and each calculated compound of the film's two elements can grow, with no barrier to nucleation or to mixing, though a bare metal atom reaches a compound only through its pure solid, and one atomic layer of the earlier film can react in each cycle, or in the whole of a reactant's run by itself. Many windows rest on that depth. Si or B that nothing takes up stays adsorbed, so its dose limits itself by assumption. Bare foreign adatoms that are under 1e-20 a site name no solid, unless the face also holds islands of them, or bare carbon chains.", "crowding": "A fragment's binding weakens as in DFT's layers of it, or of one with the same two or more atoms other than H, and steeply beyond the densest, which a small cell can make too sharp for a large ligand. Any other, and NH3, is raised by the layer's spreading pressure times its van der Waals footprint, and if it's volatile by at most its binding. Any attraction in DFT's layers is left out, unless single atoms gather into islands. A gas with a calculated vapour pressure counts as volatile above 1e-4 Pa, a sharp switch that can itself start or stop the growth. Only this cycle's own layers lend their curves, so another cycle on this face may crowd the same fragment differently. A molecule that may lie on top of the layer takes almost no room, so one that evaporates slowly can pile up past a layer. A metal complex's saddle is raised as its reactants are, and any other by the mean of its two sides. There are no hydrogen bonds between unlike species, so NH3 and H2O are hindered too much. In 5678 of our rev-vdW-DF2 calculations of a fragment or a saddle in a layer of another, made after this rule was chosen, the mean rise was 0.52 eV, and 0.80 eV by this rule, whose mean error was 0.50 eV (77% of the rises' mean size). 40% of those layers were of O, CO, Cl or F, and 75% on pure metals. A full layer can jam, since a step's products need their whole size in it, which can give a false lack of growth. Growth can be very sensitive to those sizes: making one residue 7% smaller cut one cycle's a hundredfold, and giving fragments that differ only in H their own sizes, in place of one, moved some onsets by over 200 K, in several functionals alike. The model also assumes that H crowds only H, that bare metal atoms crowd only each other, that a co-reactant's own O, N, halogen, Si, B, Al or Zn species crowd only each other (but for O beside a halide or oxide precursor), and that all the rest crowd each other. In DFT's layers those groups do crowd each other. The assumption stands in for a real layer's defects and for reactions on top of it, so the groups' amounts can add up to more than a real face holds. One further run has a single group."}, "checks_against_measurements": ["This model missed our pass mark against published processes (70% of each outcome right, and temperatures within 50 K, better than guessing their median and 75% in order). So did an earlier version, whose cases guided its changes. It ran at its own doses, on flat faces, and is fitted to no case, but wasn't built blind to any. Growth counted, self-limited or not, at any temperature that the paper tried, unless one foreign solid stayed favoured. The figures are rev-vdW-DF2's. Its new cases are too few for a pass. Of 6 processes that grew the metal, it grew it in 3, but all of those are just old cases with one more dose. In 6 that grew an oxide or a nitride, it grew no metal, but nothing else either. For 7 precursors, its temperatures of decomposition were a mean 219 K from the published ones (42% of the absolute temperature; +162 K with its sign), or 120 K (23%; +40 K) if their carbon can become graphite, against 85 K for guessing their median. Many of the published ones are only upper bounds, and one is disputed. On the old cases, which are no test of the changes, it grew the metal in 19 of the 24 that did (RPBE in 4, and rev-vdW-DF2 in 2 if every adsorbate crowds every other), and wrongly in 3 of the 11 that didn't. It was off by 78 K (16%; +58 K) in 18 lowest reported temperatures of growth, against 47 K for guessing, and by 267 K (50%; +255 K) in 8 of decomposition, or 126 K (24%; +37 K) with graphite, against 86 K. Temperatures outside 50 to 650 °C count as those ends, and without graphite 9 of the 15 precursors didn't decompose below 650 °C. Most of the processes that grew the metal burn the ligands of Ru, Rh or Ir, and none confirms the model's growth from a chloride, or of a silicide or an aluminide.", "The model also missed our pass mark on published processes for Co, Cu, Ni, Pt, W and four nitrides, with no silicide or aluminide among them. They were listed beforehand, but the model was then changed after runs on closely related cycles, and a few weren't calculated. In rev-vdW-DF2 it grew the metal in 13 of 15 that did (7 if every adsorbate crowds every other, and 4 in RPBE), though two of those were only a Cu precursor's own decomposition. The count stayed at 13 until more of nitrogen's steps were added, which made it 14, but that came after these results had been seen, so the gain is no test. It grew the metal in just 2 of 12 more that had been set aside as poorer tests. It grew a conducting nitride in 2 of 10 that did, and only from 450 °C. Of 28 that gave an oxide, another nitride or nothing, it wrongly grew the conductor in 11 (4 with that crowding), and nothing in 14. With O₂ or O₃ as the only co-reactant, all 12 processes of Co, Cu, Ni and W really gave oxides, but it gave the metal in 7. It was off by a mean 122 K (23% of the absolute temperature; +89 K with its sign) in 11 lowest reported temperatures of growth, most of all on the nitrides, against 79 K for guessing their median. In 11 temperatures of decomposition, many only bounds and none on Cu or Ni, it was off by 264 K (51%; +264 K), or 135 K (26%; +84 K) with graphite, against 66 K. Those figures count as 650 °C the 2 that didn't grow below that, and the 7 that didn't decompose (1 with graphite).", "Against the tabulated enthalpies of 26 whole reactions of 12 precursors (halides, carbonyls and RuO₄), for each molecule of precursor, the mean absolute error was 1.57 eV (47% of the mean size) in rev-vdW-DF2, 1.59 (47%) in r²SCAN+rVV10, 1.94 (57%) in optB88-vdW and 1.76 (52%) in RPBE. Every one was too far uphill in every method, so the methods' spread doesn't show this error. VASP repeated three of them in all but RPBE, and was a further 0.05 to 0.36 eV uphill (2% to 13% of the error). In rev-vdW-DF2, 93 differences between them of over 0.3 eV (5.1 on average) were 15% off, and 95% had the right sign. So rev-vdW-DF2 missed our pass mark (0.5 eV and 15%). For 3 that burn two precursors' ligands, the mean absolute error was 5.53 eV (8.9% of the mean size) in rev-vdW-DF2, 4.46 (7.1%) in r²SCAN+rVV10, 5.67 (9.1%) in optB88-vdW and 4.88 (7.8%) in RPBE. So rev-vdW-DF2 missed our pass mark (the same).", "Against 15 barriers of small molecules on Ru, Rh, Ir and NiAl, derived from measurements (three are those of functionals that match molecular beams, one of them RPBE), the mean absolute error was 0.41 eV (46% of the mean size) in rev-vdW-DF2, 0.50 (55%) in r²SCAN+rVV10, 0.35 (39%) in optB88-vdW and 0.16 (18%) in RPBE. On average rev-vdW-DF2 put the 7 from the gas 0.56 eV (77%) too low, the 5 splittings on the surface 0.29 eV (31%) too low and the 3 recombinations 0.28 eV (22%) too high. In rev-vdW-DF2, 29 differences between them of over 0.2 eV (0.87 on average) were 58% off, and 86% had the right sign. So rev-vdW-DF2 missed our pass mark (0.2 eV and 25%, with differences under 50% off and 85% right in sign). RPBE met it. Trends between faces are barely tested. No measured case had a halogen, a precursor or a large ligand, or was on Mo or a silicide.", "Against 9 binding energies of H, O and small molecules on Ru, Rh and Ir, derived from measurements, the mean absolute error was 0.33 eV (29% of the mean size) in rev-vdW-DF2, 0.49 (43%) in r²SCAN+rVV10, 0.33 (29%) in optB88-vdW and 0.29 (25%) in RPBE. In rev-vdW-DF2, all of them were too strong. RPBE's error is mostly that of NH₃ and two alkanes, which it binds too weakly or not at all. In rev-vdW-DF2, 7 differences between them of over 0.2 eV (0.61 on average) were 25% off, and 100% had the right sign. So rev-vdW-DF2 missed our pass mark (0.2 eV and 25%, with differences under 50% off and 85% right in sign). Trends between faces are barely tested. No measured case had a halogen, a precursor or a large ligand, or was on Mo or a compound."], "this_network": {"fragments": 25, "steps": {"with a saddle": 30, "with no saddle on their lowest proposed path": 2, "with an estimated top": 1, "dropped, since a fragment of theirs falls apart by itself": 1}, "layers": 7}, "how_steps_are_given": "Each functional's list is the reaction energy and the barrier (electronic, in eV), and log10 of the rate constant per second at 200, 300 and 400 °C. All are for the bare face, and count from reactants that lie apart, so crowding changes them. A rate is the constant times each reactant's coverage, and a landing's is for one site at its dose's pressure. The bonds and the prefactor are rev-vdW-DF2's, and the prefactor goes with the electronic barrier at 300 °C. The lists of fastest steps rank only scissions, chosen transfers and desorption, and not additions or most other reverse steps, which may be faster.", "cycle": {"simulation": "rev-vdW-DF2's at 400 °C", "outcome": "etching; a dose converts or removes nearly all of the main solid within reach, so the amounts may depend on that assumed depth", "route": "A closed route for one unit of film, which doesn't run at any useful rate. It's pieced together from the commonest steps in any of that simulation's cycles, with a preference for taking up a co-reactant and for ordinary by-products.", "net": {"reaction": "TiCl4(g) + SiCl4(g) + 4 H2(g) → TiSi(s) + 8 HCl(g)", "electronic energy, and free energy at 200, 300 and 400 °C with each gas at 1 bar, in eV": {"rev-vdW-DF2": [6.2, 4.74, 4.43, 4.13], "r²SCAN+rVV10": [6.54, 5.08, 4.77, 4.47], "optB88-vdW": [6.73, 5.27, 4.96, 4.66], "RPBE": [5.93, 4.47, 4.16, 3.86]}, "agreement": "The functionals agree on the sign at 300 °C, where they differ by up to 0.80 eV, or 17% of its mean size.", "by_other_methods": {"about": "Enthalpy at 298 K, partly from measurement. The gases and the solid's free atoms are in each method, in Gaussians, with rev-vdW-DF2's vibrations. The atoms condense by their elements' measured enthalpies of sublimation (CRC Handbook, 2000), and a compound forms from its elements in rev-vdW-DF2. It has no spin–orbit coupling, whose lowering of a heavy atom would put deposition further downhill. No rate or simulation uses it. Against the tabulated enthalpies of 12 reductions of gaseous halides and oxides by H₂, the mean absolute error was 0.46 eV (20% of the mean size) in ωB97M-V, 0.55 (23%) in ωB97M(2) and 0.35 (15%) in CCSD(T). So ωB97M-V missed our pass mark (0.5 eV and 15%). On the 26 reactions by which the slabs' methods were checked, the mean absolute error was 0.72 eV (21% of the mean size) in ωB97M-V, 0.85 (25%) in ωB97M(2) and 0.32 (9.4%) in CCSD(T). On the 3 that burn ligands, the mean absolute error was 1.68 eV (2.7% of the mean size) in ωB97M-V, 1.68 (2.7%) in ωB97M(2) and 0.32 (2.1%) in CCSD(T) (on the 1 that gave a value). No scored case had Rh or Ir.", "enthalpy_at_25_°C_eV": {"CCSD(T)": 5.51, "ωB97M-V": 5.15, "ωB97M(2)": 5.49}}}, "doses": [{"dose": "TiCl4", "sum": "TiCl4(g) + Si* → TiSi(s) + 4 Cl*", "steps": [{"step": "TiCl4(g) → TiCl4*", "rev-vdW-DF2": [-2.41, 0.0, 3.8, 3.7, 3.7], "r²SCAN+rVV10": [-2.46, 0.0, 3.8, 3.7, 3.7], "optB88-vdW": [-2.43, 0.0, 3.8, 3.7, 3.7], "RPBE": [-0.79, 0.0, 3.8, 3.7, 3.7]}, {"step": "TiCl4* → TiCl3* + Cl*", "rev-vdW-DF2": [-0.14, 0.29, 9.7, 10.2, 10.6], "r²SCAN+rVV10": [-0.16, 0.28, 9.7, 10.2, 10.6], "optB88-vdW": [-0.16, 0.26, 9.9, 10.4, 10.8], "RPBE": [-0.27, 0.31, 9.4, 10.0, 10.4], "bonds_at_the_saddle": "Ti–Cl 2.88 Å", "log10_prefactor": 12.7}, {"step": "TiCl3* → TiCl2* + Cl*", "rev-vdW-DF2": [0.43, 0.63, 6.1, 7.2, 8.0], "r²SCAN+rVV10": [0.5, 0.67, 5.7, 6.9, 7.8], "optB88-vdW": [0.41, 0.64, 6.0, 7.1, 8.0], "RPBE": [0.28, 0.68, 5.5, 6.8, 7.7], "bonds_at_the_saddle": "Ti–Cl 3.09 Å", "log10_prefactor": 12.8}, {"step": "TiCl2* → TiCl* + Cl*", "rev-vdW-DF2": [1.13, 1.14, 1.1, 3.2, 4.7], "r²SCAN+rVV10": [1.03, 1.03, 2.6, 4.4, 5.7], "optB88-vdW": [1.09, 1.09, 1.9, 3.9, 5.3], "RPBE": [1.02, 1.04, 2.2, 4.1, 5.5], "bonds_at_the_saddle": "Ti–Cl 3.78 Å", "log10_prefactor": 13.2}, {"step": "TiCl* → Ti* + Cl*", "rev-vdW-DF2": [1.06, 1.06, 2.1, 4.2, 5.6], "r²SCAN+rVV10": [1.16, 1.16, 1.0, 3.2, 4.8], "optB88-vdW": [1.04, 1.04, 2.3, 4.3, 5.7], "RPBE": [1.05, 1.05, 2.1, 4.2, 5.6], "bonds_at_the_saddle": "Ti–Cl 3.73 Å", "log10_prefactor": 13.4}, {"step": "Ti* → Ti(s)", "reaction_energy_eV": {"rev-vdW-DF2": -1.12, "r²SCAN+rVV10": -0.99, "optB88-vdW": -1.12, "RPBE": -1.08}}, {"step": "Ti(s) + Si* → TiSi(s)", "reaction_energy_eV": {"rev-vdW-DF2": -1.76, "r²SCAN+rVV10": -1.96, "optB88-vdW": -1.72, "RPBE": -1.75}}]}, {"dose": "SiCl4", "sum": "SiCl4(g) → SiCl3* + Cl*", "steps": [{"step": "SiCl4(g) → SiCl4*", "rev-vdW-DF2": [-0.57, 0.0, 4.8, 4.8, 4.7], "r²SCAN+rVV10": [-0.58, 0.0, 4.8, 4.8, 4.7], "optB88-vdW": [-0.66, 0.0, 4.8, 4.8, 4.7], "RPBE": [0.23, 0.23, -1.1, -0.4, 0.1]}, {"step": "SiCl4* → SiCl3* + Cl*", "rev-vdW-DF2": [-1.75, 0.35, 8.7, 9.4, 9.8], "r²SCAN+rVV10": [-1.56, 0.41, 8.0, 8.8, 9.3], "optB88-vdW": [-1.73, 0.35, 8.7, 9.3, 9.8], "RPBE": [-1.22, 0.51, 6.9, 7.9, 8.6], "bonds_at_the_saddle": "Cl–Si 2.11 Å", "log10_prefactor": 12.4}]}, {"dose": "H2", "sum": "SiCl3* + 4 H2(g) + 5 Cl* → 8 HCl(g) + Si*", "steps": [{"step": "SiCl3* → SiCl2* + Cl*", "rev-vdW-DF2": [-0.13, 0.12, 11.6, 11.8, 12.0], "r²SCAN+rVV10": [-0.04, 0.17, 11.1, 11.4, 11.6], "optB88-vdW": [-0.14, 0.1, 11.8, 12.0, 12.1], "RPBE": [-0.04, 0.12, 11.6, 11.8, 12.0], "bonds_at_the_saddle": "Si–Cl 2.85 Å", "log10_prefactor": 12.9}, {"step": "SiCl2* → SiCl* + Cl*", "rev-vdW-DF2": [0.0, 0.14, 11.4, 11.7, 11.8], "r²SCAN+rVV10": [0.02, 0.24, 10.4, 10.8, 11.1], "optB88-vdW": [-0.06, 0.11, 11.8, 12.0, 12.1], "RPBE": [-0.08, 0.17, 11.1, 11.4, 11.6], "bonds_at_the_saddle": "Cl–Si 2.88 Å", "log10_prefactor": 12.9}, {"step": "H2(g) → H2*", "times": "4", "rev-vdW-DF2": [-0.38, 0.0, 5.8, 5.7, 5.7], "r²SCAN+rVV10": [-0.42, 0.0, 5.8, 5.7, 5.7], "optB88-vdW": [-0.36, 0.0, 5.8, 5.7, 5.7], "RPBE": [-0.17, 0.0, 5.1, 5.0, 5.0]}, {"step": "SiCl* → Cl* + Si*", "rev-vdW-DF2": [-0.25, 0.12, 11.6, 11.8, 12.0], "r²SCAN+rVV10": [-0.33, 0.16, 11.2, 11.5, 11.7], "optB88-vdW": [-0.25, 0.14, 11.4, 11.7, 11.8], "RPBE": [-0.32, 0.16, 11.2, 11.5, 11.7], "bonds_at_the_saddle": "Si–Cl 2.63 Å", "log10_prefactor": 12.9}, {"step": "H2* → 2 H*", "times": "4", "rev-vdW-DF2": [-0.11, 0.64, 7.4, 8.4, 9.1], "r²SCAN+rVV10": [-0.14, 0.65, 7.3, 8.3, 9.0], "optB88-vdW": [-0.07, 0.67, 7.1, 8.1, 8.8], "RPBE": [0.01, 0.71, 6.7, 7.8, 8.6], "bonds_at_the_saddle": "H–H 1.36 Å", "log10_prefactor": 14.0}, {"step": "Cl* + H* → HCl*", "times": "8", "rev-vdW-DF2": [1.24, 1.25, 0.2, 2.6, 4.3], "r²SCAN+rVV10": [1.26, 1.26, 0.0, 2.5, 4.2], "optB88-vdW": [1.28, 1.29, -0.3, 2.2, 4.0], "RPBE": [1.12, 1.13, 1.5, 3.7, 5.2], "bonds_at_the_saddle": "Cl–H 1.31 Å", "log10_prefactor": 13.6}, {"step": "HCl* → HCl(g)", "times": "8", "rev-vdW-DF2": [0.47, 0.47, 9.9, 10.6, 11.1], "r²SCAN+rVV10": [0.51, 0.51, 9.5, 10.3, 10.8], "optB88-vdW": [0.49, 0.49, 9.7, 10.5, 11.0], "RPBE": [0.07, 0.07, 13.0, 13.1, 13.1], "log10_prefactor": 14.8}]}]}, "competing_reactions": {"fastest_steps_of_each_reactant_and_ligand": {"TiCl4*": [{"step": "TiCl4* → TiCl3* + Cl*", "values": "as above"}, {"step": "TiCl4* + Si* → TiCl3* + SiCl*", "rev-vdW-DF2": [0.11, 0.86, 3.3, 4.9, 6.0], "r²SCAN+rVV10": [0.18, 0.91, 2.7, 4.4, 5.6], "optB88-vdW": [0.09, 0.88, 3.1, 4.7, 5.8], "RPBE": [0.05, 0.91, 2.7, 4.4, 5.6], "bonds_at_the_saddle": "Ti–Cl 3.02 Å, Cl–Si 2.20 Å", "log10_prefactor": 12.4}, {"step": "TiCl4* + H* → TiCl3* + HCl*", "rev-vdW-DF2": [1.1, 1.43, -1.6, 1.1, 2.9], "r²SCAN+rVV10": [1.1, 1.46, -1.9, 0.8, 2.7], "optB88-vdW": [1.12, 1.47, -2.0, 0.7, 2.6], "RPBE": [0.85, 1.35, -0.7, 1.8, 3.5], "bonds_at_the_saddle": "Ti–Cl 3.39 Å, Cl–H 1.42 Å", "log10_prefactor": 13.7}, {"step": "TiCl4* → TiCl4(g)", "rev-vdW-DF2": [2.41, 2.41, -7.5, -3.2, -0.2], "r²SCAN+rVV10": [2.46, 2.46, -8.0, -3.6, -0.6], "optB88-vdW": [2.43, 2.43, -7.7, -3.4, -0.4], "RPBE": [0.79, 0.79, 9.8, 11.0, 11.9], "log10_prefactor": 18.0}], "SiCl4*": [{"step": "SiCl4* → SiCl4(g)", "rev-vdW-DF2": [0.57, 0.57, 10.4, 11.2, 11.8], "r²SCAN+rVV10": [0.58, 0.58, 10.2, 11.1, 11.7], "optB88-vdW": [0.66, 0.66, 9.4, 10.4, 11.1], "RPBE": [-0.23, 0.0, 13.0, 13.1, 13.1], "log10_prefactor": 16.2}, {"step": "SiCl4* → SiCl3* + Cl*", "values": "as above"}], "H2*": [{"step": "H2* → H2(g)", "rev-vdW-DF2": [0.38, 0.38, 11.3, 11.9, 12.2], "r²SCAN+rVV10": [0.42, 0.42, 10.9, 11.5, 12.0], "optB88-vdW": [0.36, 0.36, 11.6, 12.1, 12.4], "RPBE": [0.17, 0.17, 13.0, 13.1, 13.1], "log10_prefactor": 15.2}, {"step": "H2* → 2 H*", "values": "as above"}, {"step": "H2* + Cl* → HCl* + H*", "rev-vdW-DF2": [1.13, 1.37, -1.1, 1.2, 2.9], "r²SCAN+rVV10": [1.12, 1.4, -1.4, 1.0, 2.7], "optB88-vdW": [1.22, 1.46, -2.0, 0.5, 2.2], "RPBE": [1.14, 1.39, -1.4, 1.0, 2.7], "bonds_at_the_saddle": "H–H 1.10 Å, H–Cl 1.50 Å", "log10_prefactor": 13.3}]}, "the_precursor_alone": {"about": "One dose and purge of the precursor on the clean face at 400 °C, in rev-vdW-DF2's simulation.", "gases_given_off_less_taken_up_per_nm2": {"TiCl4(g)": -1.2, "TiCl3(g)": 0.57, "SiCl2(g)": 0.0055}, "left_on_each_nm2": {"Cl*": 1.1, "TiCl3*": 0.58, "Si*": 0.32}, "one_of_its_routes": "TiCl4(g) → TiCl3(g) + Cl*", "steps": [{"step": "TiCl4(g) → TiCl4*", "values": "as above"}, {"step": "TiCl4* → TiCl3* + Cl*", "values": "as above"}, {"step": "TiCl3* → TiCl3(g)", "rev-vdW-DF2": [3.21, 3.21, -15.2, -9.4, -5.4], "r²SCAN+rVV10": [3.13, 3.13, -14.3, -8.7, -4.8], "optB88-vdW": [3.17, 3.17, -14.8, -9.1, -5.1], "RPBE": [1.78, 1.78, 0.1, 3.2, 5.3], "log10_prefactor": 18.8}]}, "by_thermodynamics": {"about": "Each reactant's most favourable overall reaction by itself or with the film, whatever its rate, among the calculated solids and this network's gases, by rev-vdW-DF2's free energy at 300 °C.", "TiCl4": "none", "SiCl4": {"reaction": "3 TiSi(s) + SiCl4(g) → 2 TiSi2(s) + TiCl4(g)", "electronic energy, and free energy at 200, 300 and 400 °C with each gas at 1 bar, in eV": {"rev-vdW-DF2": [-0.53, -0.69, -0.72, -0.76], "r²SCAN+rVV10": [-0.3, -0.46, -0.49, -0.52], "optB88-vdW": [-0.42, -0.58, -0.61, -0.64], "RPBE": [-0.58, -0.74, -0.77, -0.81]}, "agreement": "The functionals agree on the sign at 300 °C, where they differ by up to 0.28 eV, or 43% of its mean size."}, "H2": "none"}, "decomposition_in_the_gas": {"method": "Single points in Gaussian bases in our DFT code, on PBE0-D3(BJ) structures, for the single steps that a search with the learned potential OrbMol-v2 found likeliest. Saddles have transition-state theory's rates, and bonds that break without one a ceiling, from rejoining at every collision. The rates are for 10 Pa of the vapour in 100 Pa of N2, and are forward ones alone, so less is lost where the products rejoin. Surfaces, chains and routes of several steps aren't counted, and can be far faster. Against 5 measured rates of silanes' and aluminium alkyls' eliminations at high pressure, the rates were off by a mean factor of 18.1 in ωB97M-V, 19.8 in PBE0-D3(BJ) and 86.0 in r²SCAN-D4. As free-energy barriers, in ωB97M-V, 8 differences between them of over 0.2 eV (0.68 on average) were 29% off, and 100% had the right sign. So ωB97M-V missed our pass mark (tenfold, with differences under 50% off and 85% right in sign). No transition metal's rate was checked, nor the slowing at low pressure. These rates aren't in the simulation.", "TiCl4": {"fastest_at_400_°C": "TiCl4 → TiCl3 + Cl", "log10 of a ceiling on the calculated channels' forward rate per second at 200, 300 and 400 °C": {"ωB97M-V": [-22.1, -15.8, -11.4], "PBE0-D3(BJ)": [-23.9, -17.2, -12.6], "r²SCAN-D4": [-27.6, -20.2, -15.1], "ωB97M(2)": [-24.8, -17.9, -13.2], "CCSD(T)": [-24.4, -17.6, -13.0]}}, "SiCl4": {"fastest_at_400_°C": "SiCl4 → SiCl3 + Cl", "log10 of a ceiling on the calculated channels' forward rate per second at 200, 300 and 400 °C": {"ωB97M-V": [-33.7, -25.2, -19.3], "PBE0-D3(BJ)": [-31.8, -23.6, -18.0], "r²SCAN-D4": [-31.6, -23.5, -17.9], "ωB97M(2)": [-33.3, -24.9, -19.1], "CCSD(T)": [-32.7, -24.4, -18.6]}}, "H2": {"fastest_at_400_°C": "H2 → 2 H", "log10 of a ceiling on the calculated channels' forward rate per second at 200, 300 and 400 °C": {"ωB97M-V": [-39.8, -31.6, -25.8], "PBE0-D3(BJ)": [-38.0, -30.1, -24.5], "r²SCAN-D4": [-39.4, -31.3, -25.6], "ωB97M(2)": [-39.8, -31.6, -25.8], "CCSD(T)": [-40.2, -31.9, -26.1]}}}}, "simulated_growth": {"about": "Simulated every 25 °C. Growth is the metal's atoms a nm² in the last cycle, and counts from 0.15. It's unlimited, as in chemical vapour deposition, if it's over 30 or if a dose of the precursor by itself still deposits over a quarter as much after 200 to 1,900 s of it, on the shared steps, which lack any traps or routes that this cycle's add. That deposit may then still be changing, by tenfold or more. What one reactant deposits otherwise is named at about that share, and etching is a net loss of the metal. Such rates assume an endless supply of gas. Self-limited growth needn't be saturated, since the cycle may clear the residues that stop a reactant by itself. A window is where growth is self-limited, the metal's share of the deposit is within 9 at.% of the film's, the precursor doesn't go on depositing with its residues, and no foreign solid is named. One is named only if it's favoured at the end of every dose (in unlimited growth, of the precursor's), among the elements and the incomplete set of compounds, nearly all binary, that were calculated. The face also has to hold over one atom a nm² of each of its foreign elements, even if only in whole ligands, so a solid may be favoured within a window too. Of several, the one that gains most for each of its atoms is named, though another may be more stable. All four functionals put every checked deposition from a halide, a carbonyl or RuO4 too far uphill, by about half of its enthalpy's mean size, so a lack of growth, or etching, may be false even where they agree.", "doubt": "In rev-vdW-DF2 at 400 °C a dose converts or removes nearly all of the main solid in the one layer within reach, so with a deeper reach it might go on.", "rev-vdW-DF2": {"outcomes": {"50 to 100 °C": "no growth of TiSi, with solid TiCl3 favoured", "125 to 375 °C": "no growth of TiSi", "400 to 650 °C": "etching; a dose converts or removes nearly all of the main solid within reach, so the amounts may depend on that assumed depth"}, "°C": [100, 150, 200, 250, 300, 350, 400], "Ti in a cycle": [0, 0, 0, 0, 0, 0, -0.49], "Si in a cycle": [0, 0.025, 0, 0, 0, 0, -0.49], "Ti from the precursor alone": [0, 0, 0, 0, 0, 0, -0.051], "still_changing_in_the_last_cycle": "175 °C", "at_375_°C_where_the_cycles_give_no_growth": {"left_on_each_nm2": {"Si*": 2.0, "Cl*": 0.41}}}, "r²SCAN+rVV10": {"outcomes": {"50 to 125 °C": "no growth of TiSi, with solid TiCl3 favoured", "150 to 350 °C": "no growth of TiSi", "375 °C": "no growth of TiSi; a dose converts or removes nearly all of the main solid within reach, so the amounts may depend on that assumed depth", "400 to 425 °C": "no growth of TiSi", "450 to 500 °C": "etching", "525 to 650 °C": "etching; a dose converts or removes nearly all of the main solid within reach, so the amounts may depend on that assumed depth"}, "°C": [100, 150, 200, 250, 300, 350, 400], "Ti in a cycle": [0, 0, 0, 0, 0, 0, 0], "Si in a cycle": [0, 0, 0, 0, 0, 0, 0], "Ti from the precursor alone": [0, 0, 0, 0, 0, -0.025, "etches all within reach"], "still_changing_in_the_last_cycle": "225 to 275 and 375 °C", "at_400_°C_where_the_cycles_give_no_growth": {"left_on_each_nm2": {"Si*": 3.4, "Cl*": 0.14}}}, "optB88-vdW": {"outcomes": {"50 to 175 °C": "no growth of TiSi, with solid TiCl3 favoured", "200 to 350 °C": "no growth of TiSi", "375 to 650 °C": "etching; a dose converts or removes nearly all of the main solid within reach, so the amounts may depend on that assumed depth"}, "°C": [100, 150, 200, 250, 300, 350, 400], "Ti in a cycle": [0, 0, 0, 0, 0, -0.0051, -1.9], "Si in a cycle": [0, 0, 0, 0, 0, -0.0051, -1.9], "Ti from the precursor alone": [0, 0, 0, 0, 0, -0.0076, -0.082], "at_350_°C_where_the_cycles_give_no_growth": {"left_on_each_nm2": {"Cl*": 2.0, "Si*": 1.4}}}, "RPBE": {"outcomes": {"50 to 325 °C": "no growth of TiSi", "350 to 425 °C": "etching", "450 to 650 °C": "etching; a dose converts or removes nearly all of the main solid within reach, so the amounts may depend on that assumed depth"}, "°C": [100, 150, 200, 250, 300, 350, 400], "Ti in a cycle": [0, 0, 0, 0, 0, -0.21, -1.0], "Si in a cycle": [0, 0, 0, 0, 0, -0.21, -1.0], "Ti from the precursor alone": [0, 0, 0, 0, -0.013, "etches all within reach", "etches all within reach"], "at_325_°C_where_the_cycles_give_no_growth": {"left_on_each_nm2": {}}}, "rev-vdW-DF2, if every adsorbate crowds every other": {"50 °C": "no growth of TiSi, with solid TiCl3 favoured", "75 to 425 °C": "no growth of TiSi", "450 to 500 °C": "etching", "525 to 650 °C": "etching; a dose converts or removes nearly all of the main solid within reach, so the amounts may depend on that assumed depth"}, "rev-vdW-DF2, if a metal atom can join or leave the film with one halogen, as at a kink": {"50 to 75 °C": "no growth of TiSi, with solid TiCl3 favoured", "100 to 225 °C": "no growth of TiSi", "250 °C": "etching", "275 to 325 °C": "no growth of TiSi", "350 to 375 °C": "self-limited growth, off the film's composition", "400 °C": "no growth of TiSi", "425 °C": "etching", "450 to 650 °C": "etching; a dose converts or removes nearly all of the main solid within reach, so the amounts may depend on that assumed depth"}}, "one_simulated_cycle": {"about": "Cycle 4 of rev-vdW-DF2's simulation at 400 °C, on each nm². Only the largest amounts are given.", "doses": [{"dose": "TiCl4", "gases_given_off_less_taken_up": {"TiCl4(g)": -1.2, "TiCl3(g)": 0.62, "SiCl2(g)": 0.016}, "left_after_its_purge": {"Cl*": 1.2, "Si*": 1.1, "TiCl3*": 0.55}, "change_in_solids": {}}, {"dose": "SiCl4", "gases_given_off_less_taken_up": {"SiCl2(g)": 7.8, "SiCl4(g)": -7.5, "TiCl4(g)": 1.1}, "left_after_its_purge": {"Cl*": 5.7, "SiCl3*": 2.5, "SiCl2*": 0.051}, "change_in_solids": {"TiSi(s)": -6.4, "Ti5Si4(s)": 1.2, "TiSi2(s)": -0.039}}, {"dose": "H2", "gases_given_off_less_taken_up": {"HCl(g)": 12, "H2(g)": -6.3, "SiHCl3(g)": 0.21}, "left_after_its_purge": {"Si*": 1.1}, "change_in_solids": {"TiSi(s)": 5.9, "Ti5Si4(s)": -1.2, "TiSi2(s)": 0.039}}]}, "simulated_window_up_to_400_°C": {"rev-vdW-DF2": "none", "r²SCAN+rVV10": "none", "optB88-vdW": "none", "RPBE": "none", "agreement": "No functional has one.", "rev-vdW-DF2, if every adsorbate crowds every other": "none", "rev-vdW-DF2, if a metal atom can join or leave the film with one halogen, as at a kink": "none"}}